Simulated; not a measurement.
{"formula": "Li2Pb3Br8", "space_group": "C2/m", "property": "spin–orbit splittings at the band edges", "method": {"name": "r²SCAN with spin–orbit coupling", "program": "dft", "known_error": "In our tests on 11 semiconductors with no atom heavier than tellurium, r²SCAN's split-off energies were typically 5% under the measured ones (in Carrier and Wei, arXiv:cond-mat/0403409), while its gaps are usually too narrow, and its spin splittings have had only one test against measurement (Sakano et al., arXiv:1205.3005)."}, "notes": ["The bands, and so the gap, were made self-consistent with spin–orbit coupling, with no atom moved.", "The crystal has an inversion, which with time reversal keeps every level twofold, so no band's spins are split.", "The ground state's gap with the coupling is from another run, whose band edges were sought in another way.", "Coordinates of k are in the reciprocal axes of the conventional cell.", "The remaining notes are on the crystal's structure and ground state.", "Without spin–orbit coupling, the gap in r²SCAN+rVV10 of a halide of Tl or Pb is typically about 10% too narrow.", "With spin–orbit coupling a gap in r²SCAN+rVV10 is usually too narrow, so it needn't be nearer the real one than the gap without."], "caution": "Some of these results are doubtful; see the notes after them.", "structure": {"cell": {"a": 13.804, "b": 8.755, "c": 7.46, "beta": 111.16}, "sites": [["Li", "4i", 0.336, 0, 0.8851], ["Pb", "2a", 0, 0, 0], ["Pb", "4h", 0, 0.2645, 0.5], ["Br", "4i", 0.1323, 0, 0.7496], ["Br", "4i", 0.3656, 0, 0.2431], ["Br", "8j", 0.1297, 0.2516, 0.2511]], "relaxed_in": "r²SCAN+rVV10", "starting_structure": "a calculated one from the Alexandria database"}, "values": {"r²SCAN_gap_without_the_coupling_eV": 3.32, "r²SCAN_gap_with_the_coupling_eV": 2.77, "valence_top_at": "zone-boundary point k = (1, 0, 0)", "conduction_bottom_at": "zone-boundary point k = (1, 0, 0)", "valence_spin_splitting_meV": 0, "valence_spin_splitting_coefficient_α_eV_Å": 0, "conduction_spin_splitting_meV": 0, "conduction_spin_splitting_coefficient_α_eV_Å": 0}, "ground_state": {"method": "r²SCAN+rVV10", "program": "dft", "energy_above_hull_meV_per_atom": 52, "magnetic_order": "none"}, "notes_on_the_results": {"notes": ["Without the coupling, the valence edge at the zone-boundary point k = (1, 0, 0) has three levels within 264 meV. With it, the second pair of levels there lies 92 meV lower than the first, and the third 258 meV lower. The closest fit to one threefold level has a split-off energy of under 1 meV. That doesn't count as a value, since the fit misses one of the levels by 18 meV.", "Without the coupling, the conduction edge isn't a threefold level that lies clear of the other bands, so it gets no split-off energy."]}, "run_times": {"this_property": ["r²SCAN single point, 2 runs (13 atoms): 8 s (24 k-points) and 23 s (105 k-points) on 4 vCPUs (Intel Xeon).", "r²SCAN single point with band energies, 2 runs (13 atoms, 24 k-points): 34 s (bands at 21 k-points) and 56 s (bands at 77 k-points) on 4 vCPUs.", "r²SCAN+SOC single point with band energies (13 atoms, 24 k-points, with a search for the band edges over many further k-points): 19 s on 16 vCPUs (Intel Xeon).", "Together these used 13 vCPU-minutes."]}}